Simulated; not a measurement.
{"formula": "MnO2", "space_group": "R-3m", "property": "orbital make-up of the electronic states", "method": {"name": "r²SCAN+U+rVV10 (U = 1.7 eV on Mn), with Löwdin's projections of the states", "program": "our DFT code", "known_error": "In our tests on eleven compounds of Cr to Ni, VASP's U, which acts on other orbitals than our DFT code's, gave the d states 1 to 9 points more of the valence edge, in one made the lowest empty state another band's, and moved the d states' centre up by up to 0.4 eV and the anion's p down by up to 0.6 in the five where those were compared, while another choice of orbitals often changes a share by 10 to 60% of itself."}, "notes": ["Our DFT code projects the states on free atoms' orbitals, made orthogonal by Löwdin's method, and our own script averages over energy, so counts and shares are approximate.", "A shell's centre is the mean energy of the middle 80% of its filled states, over all its element's atoms, and its marks are the means around their 10% and 90% points. Its count includes its share of the bonds, so a formally empty shell has one too.", "What a shell has below the lowest energy that is counted, as in the 2s bands of N, O and F, is left out, so its count can be short.", "Energies are from the valence-band top, and states are counted down to −12 eV. A shell may have gaps between its marks, so its centre is a mean and needn't be a level. Weight in a distant band can pull a mark far out, and the centre too.", "The U lowers the filled states of the shell that it acts on and raises the empty ones, so these figures depend on its size.", "The shares of the highest filled and the lowest empty state are means over any states that are degenerate with them. Those within 0.3 eV can differ, since a flatter band nearby can outweigh that state.", "The rest of the states lies in shells that aren't named, such as most elements' outer s, or in no orbital, as between the atoms. Most metals' empty p shells aren't projected on, so their neighbours' counts and shares take in part of that weight.", "The remaining notes are on the crystal's structure and ground state.", "In our tests on oxides, the gap in r²SCAN with a U missed measured ones by 0.5 eV on average, and was about as often too wide as too narrow.", "r²SCAN+U+rVV10 can choose the wrong magnetic order, or give one to a crystal that really has none."], "caution": "The crystal's structure or ground state is in some doubt; see the notes after the results.", "values": {"filled_shells": {"Mn 3d": {"electrons_per_atom": 4.8, "centre_eV": -3.85, "lower_mark_eV": -6.1, "upper_mark_eV": -1.4}, "O 2p": {"electrons_per_atom": 4.8, "centre_eV": -2.88, "lower_mark_eV": -5.3, "upper_mark_eV": -0.7}}, "shares_within_0.3_eV_of_the_valence_band_top_percent": {"O 2p": 83, "Mn 3d": 14, "the rest": 2}, "shares_within_0.3_eV_of_the_conduction_band_bottom_percent": {"Mn 3d": 55, "O 2p": 37, "the rest": 8}, "shares_of_the_highest_filled_state_percent": {"O 2p": 71, "Mn 3d": 25, "the rest": 3}, "shares_of_the_lowest_empty_state_percent": {"Mn 3d": 58, "O 2p": 33, "the rest": 9}, "other_spins_edge_below_the_valence_band_top_eV": 0.19, "other_spins_edge_above_the_conduction_band_bottom_eV": 0.63, "top_and_bottom_have_opposite_spins": false}, "structure": {"cell": {"a": 2.863, "c": 26.515}, "sites": [["Mn", "6c", 0, 0, 0.0835], ["O", "6c", 0, 0, 0.2142], ["O", "6c", 0, 0, 0.3811]], "relaxed_in": "r²SCAN+U+rVV10 (U = 1.7 eV on Mn)", "starting_structure": "a calculated one from the Open Quantum Materials Database"}, "ground_state": {"method": "r²SCAN+U+rVV10", "program": "our DFT code", "energy_above_hull_meV_per_atom": 73, "magnetic_order": "ferromagnetic", "kind_of_order_is_decided_in_this_method": false}, "notes_on_the_results": {"notes": ["The remaining notes are on the crystal's structure and ground state.", "The crystal's relaxation began in space group P-1 with 6 atoms in the primitive cell, and ended within 0.03 Å of the higher symmetry of space group R-3m.", "The crystal lies 73 meV per atom above another structure of this formula, a measured one (COD 1514234) in space group P4_2/mnm.", "The magnetic order is undecided, since the lowest states are too close to rank with confidence.", "The gap depends on the order: in r²SCAN+U+rVV10 and on the same k-points, another state, with opposed spins and no net moment, has a gap that is 0.14 eV wider."]}, "run_times": {"this_property": ["Our DFT code, r²SCAN+U+rVV10 single point with density of states (6 atoms, 300 k-points, 3,542-point k-mesh for the density of states, spin-polarised): 43 s on 16 vCPUs (Intel Xeon)."]}}